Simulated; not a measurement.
{"formula": "Ba4ScRu3O12", "space_group": "R-3m", "property": "band gap and magnetic moments under pressure", "method": {"name": "r²SCAN, from cells of slightly less and more volume with the shape and atoms relaxed, at 0 K", "program": "dft", "known_error": "In our tests of r²SCAN on nine mostly stiff crystals without moments, the gap's dE/d ln V was on average 1.0 eV from the measured one and its dE/dP 7 meV per GPa, though a soft crystal's error per GPa can be many times that, and those tests say nothing of a magnet's slopes."}, "notes": ["The remaining notes are on the crystal's structure and ground state.", "r²SCAN can choose the wrong magnetic order, or give one to a crystal that really has none."], "caution": "Some of these results are doubtful; see the notes after them.", "values": {"gap_slope_with_pressure_meV_per_GPa": -2.2, "gap_slope_with_log_volume_eV": 0.27, "least_direct_gap_slope_with_log_volume_eV": 0.27, "log_moment_slope_with_log_volume": 0.76, "hydrostatic_bulk_modulus_GPa": 124}, "structure": {"cell": {"a": 5.81, "c": 28.569}, "sites": [["Ba", "6c", 0, 0, 0.1279], ["Ba", "6c", 0, 0, 0.2877], ["Sc", "3a", 0, 0, 0], ["Ru", "3b", 0, 0, 0.5], ["Ru", "6c", 0, 0, 0.4116], ["O", "18h", 0.1561, 0.8439, 0.4562], ["O", "18h", 0.162, 0.838, 0.6251]], "relaxed_in": "r²SCAN", "starting_structure": "a guess, made by putting other elements into another crystal's structure, and relaxing or resizing it with learned potentials"}, "ground_state": {"method": "r²SCAN", "program": "dft", "energy_above_hull_meV_per_atom": 0, "band_gap_eV": 0.33, "magnetic_order": "antiferromagnetic", "kind_of_order_is_decided_in_this_method": false}, "notes_on_the_results": {"notes": ["With 1% less and more volume (steps of 0.01 in ln V), and the shape and atoms relaxed, in the same magnetic order, the pressure changes by +1.27 and −1.21 GPa, which is a bulk modulus of 124 GPa. Each 1% of volume changes a by 0.35% and c by 0.31%.", "The r²SCAN gap changes by −3 meV when squeezed and by +3 meV when stretched, so dE/d ln V is 0.27 eV and dE/dP is −2.2 meV per GPa.", "The gap stays direct, so the least direct gap has nearly the same slope.", "The integral of the spin density's size, which is 0.30 μB per atom, changes by −0.76% when squeezed and by +0.77% when stretched, so d ln m/d ln V is 0.76.", "A slope of under 1 eV in the volume is within the method's error, so even its sign is unsure.", "The remaining notes are on the crystal's structure and ground state.", "The magnetic order is undecided, since the states that were compared may fill their orbitals differently.", "In its magnetic order, a distortion shifts atoms by up to 0.04 Å, which is averaged out in the structure that is given.", "Without a U, the gap in r²SCAN of a compound with moments on an open d shell can be several times too narrow.", "The ground state leaves out spin–orbit coupling, which is strong on Ru, and can change or remove the moments, and with them the order and any gap."]}, "run_times": {"this_property": ["r²SCAN relaxation in a fixed cell, 7 runs (40 atoms, 80 k-points, spin-polarised): from 2.9 min (4 steps) to 5.8 min (6 steps) on 16 vCPUs, summing to 31 min.", "r²SCAN single point with band energies, 3 runs (40 atoms, 80 k-points, spin-polarised): from 72 s (bands at 26 k-points) to 3.0 min (bands at 28 k-points) on 16 vCPUs (AMD EPYC), summing to 5.8 min.", "Together these used 9.8 vCPU-hours."]}}